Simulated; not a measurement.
{"formula": "Ti4CN", "space_group": "P2_1/c", "property": "electron–phonon coupling and superconductivity", "method": {"name": "Harmonic phonons and their coupling to the electrons by linear response in r²SCAN, without spin–orbit coupling, and then the isotropic Eliashberg equations, with an assumed μ* of 0.13, the conventional value (arXiv:cond-mat/9604124), which we take at the phonons' root mean square energy", "program": "dft", "known_error": "In our tests on 39 superconductors it gave 0.3 to 5.5 times the measured transition temperature, and typically 1.3 times, on 20 its λ was typically 1.5 times the value inferred from experiment, and a few metals that hardly superconduct, or don't, got transitions of up to 12 K."}, "notes": ["The mesh of phonons stands for a supercell 12 Å wide. The electrons' smearing of 0.4 eV, with which the phonons were calculated, can hide a weak charge-density wave. For the sums over the Fermi surface, the phonons and their coupling were interpolated onto a much denser mesh.", "With an eighth of the points on the mesh for the Fermi surface, λ comes out within 1%, and the transition within 0.1 K. The full mesh's density of states is within 3% of the converged one. The phonons' own mesh wasn't refined. At q = (0, 0, 0.5), q = (0, 0.5, 0.5), q = (0.5, 0, −0.5) and q = (0.5, 0.5, −0.5) in the reciprocal axes of the cell that is given, where a distortion would double the primitive cell, the phonons are merely interpolated, so an instability there could be missed.", "A transition temperature of zero means that none was found down to 0.1 K.", "Our own script gets the gap at 0 K, which is Δ and not 2Δ, from the isotropic transition by Mitrović's fit, the coherence length from that gap, and the penetration depth from λ and the plasma energy, as means over directions for a crystal without defects."], "caution": "Some of these results are doubtful; see the notes after them.", "values": {"electron_phonon_coupling_lambda": 0.35, "lambda_by_the_element_that_moves": {"Ti": 0.28, "C": 0.03, "N": 0.03}, "three_lowest_branches_share_of_lambda_percent": 12, "most_strongly_coupled_share_of_the_zone_that_gives_half_of_lambda_percent": 46, "superconducting_temperature_K": 0.17, "superconducting_temperature_at_other_mu_star_K": {"0.10": 0.57, "0.16": 0}, "superconducting_temperature_anisotropic_K": 0.2, "superconducting_temperature_by_mcmillans_formula_K": 0.19, "superconducting_temperature_by_allen_and_dynes_formula_K": 0.19, "superconducting_gap_meV": 0.026, "london_penetration_depth_nm": 65, "coherence_length_nm": 2000, "sommerfeld_coefficient_with_phonon_enhancement_mJ_per_K2_per_mol_of_formula_units": 10, "states_of_both_spins_at_fermi_level_per_eV_per_atom": 0.53, "plasma_energy_eV": 3.5, "root_mean_square_fermi_speed_1e6_m_per_s": 0.33, "coupling_weighted_logarithmic_mean_phonon_energy_meV": 33, "coupling_weighted_root_mean_square_phonon_energy_meV": 40, "lambda_times_mean_square_phonon_energy_meV2": 560, "phonon_energy_below_which_half_of_lambda_lies_meV": 31, "highest_phonon_energy_meV": 87}, "structure": {"cell": {"a": 5.85, "b": 4.971, "c": 5.851, "beta": 116.53}, "sites": [["Ti", "4e", 0.1537, 0.2013, 0.3551], ["Ti", "4e", 0.3562, 0.7019, 0.6529], ["C", "2a", 0, 0, 0], ["N", "2d", 0.5, 0, 0.5]], "relaxed_in": "r²SCAN", "starting_structure": "a calculated one from the Alexandria database"}, "ground_state": {"method": "r²SCAN", "program": "dft", "energy_above_hull_meV_per_atom": 0, "magnetic_order": "none"}, "notes_on_the_results": {"notes": ["The anisotropic transition temperature is from equations that let the gap vary over the Fermi surface, and follow the density of states away from the Fermi level. At a quarter of that temperature, the middle 90% of the states at the Fermi level have gaps of 0.021 to 0.035 meV, a spread of 48% of their mean. With a transition under 1 K, that spread is unsure, and isn't among the values."]}, "run_times": {"this_property": ["r²SCAN single point, 2 runs (12 atoms): 7 s (64 k-points) and 39 s (576 k-points) on 4 vCPUs (Intel Xeon).", "r²SCAN relaxation (12 atoms, 240 k-points, 3 steps): 11 s on 16 vCPUs (AMD EPYC).", "r²SCAN DFPT electron–phonon coupling with its ground state, Boltzmann resistivity and Eliashberg equations (12 atoms, 216 k-points, 8-point q-mesh, 4,096-point fine k- and q-mesh): 76 min on 60 vCPUs (Intel Xeon).", "Together these used 76 vCPU-hours."]}}